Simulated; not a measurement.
{"formula": "TlTmIn2Cl6", "space_group": "R-3", "property": "effective masses", "method": {"name": "r²SCAN+rVV10 without spin–orbit coupling or phonons, as the bare bands' conductivity masses, averaged over each edge's carriers at 300 K", "program": "Our DFT code and BoltzTraP2 26.3.1"}, "notes": ["A carrier's mass is the harmonic mean over directions.", "The distance to the next band is the least at one k-point, among the states within 0.1 eV of the edge.", "Spin–orbit coupling on its heavy atoms can change the masses markedly.", "Real 4f levels, which are left out, can lie within the gap, and then take the place of a band edge.", "Coordinates of k are in the reciprocal axes of the conventional cell.", "The remaining notes are on the crystal's structure and ground state.", "Tm is calculated as trivalent, with its 4f electrons held in the core, so their moment and levels are left out. Its PAW file is pslibrary's, regenerated with an added f projector that was set by agreement with VASP.", "Tm's empty 4f level may really lie below the conduction band, and narrow the gap.", "The gap in r²SCAN+rVV10 is usually too narrow, unless a real 4f level lies inside it.", "The ground state's values with spin–orbit coupling are our DFT code's without it, plus the changes that VASP finds in r²SCAN, since our DFT code can't add it with our PAW files that hold 4f electrons in the core."], "caution": "Some of these results are doubtful; see the notes after them.", "structure": {"cell": {"a": 8.135, "c": 16.157}, "sites": [["Tl", "3a", 0, 0, 0], ["Tm", "3b", 0, 0, 0.5], ["In", "6c", 0, 0, 0.2612], ["Cl", "18f", 0.0311, 0.2687, 0.5954]], "relaxed_in": "r²SCAN+rVV10", "starting_structure": "a calculated one from the Alexandria database"}, "values": {"electron_mass_mₑ": 0.81, "electron_masses_by_direction_mₑ": {"in the ab plane": 1.4, "along c": 0.44}, "electron_density_of_states_mass_mₑ": 0.94, "effective_density_of_conduction_states_at_300_K_per_cm3": 2.3e+19, "conduction_bottom_at": "zone-boundary point k = (0, 0, 1.5)", "distance_to_the_next_conduction_band_eV": 1.07, "hole_mass_mₑ": 3.8, "hole_masses_by_direction_mₑ": {"in the ab plane": 3.1, "along c": 6.6}, "hole_density_of_states_mass_mₑ": 5.3, "effective_density_of_valence_states_at_300_K_per_cm3": 3.1e+20, "valence_top_at": "near k = (0, 0, 1)", "distance_to_the_next_valence_band_eV": 0.16}, "ground_state": {"method": "r²SCAN+rVV10", "program": "our DFT code", "energy_above_hull_meV_per_atom": 32, "magnetic_order_without_4f_moments": "none"}, "notes_on_the_results": {"notes": ["The remaining notes are on the crystal's structure and ground state.", "The crystal's relaxation moved far from the starting structure.", "The crystal's relaxation began in space group R3 with 10 atoms in the primitive cell, and ended within 0.03 Å of the higher symmetry of space group R-3."], "on_the_method": {"known_error": "We have no test on bands as narrow as its holes', whose masses depend strongly on the functional, and whose real carriers often hop as small polarons."}}, "run_times": {"this_property": ["Our DFT code, r²SCAN+rVV10 single point with band energies, 2 runs (10 atoms, 50 k-points): 7 s (bands at 30 k-points) and 7 s (bands at 1 k-point) on 4 vCPUs (AMD EPYC).", "Our DFT code, r²SCAN+rVV10 single point with band energies, 5 runs (10 atoms, 50 k-points): from 7 s (bands at 48 k-points) to 27 s (bands at 265 k-points) on 16 vCPUs (Intel Xeon), summing to 83 s.", "BoltzTraP2, band interpolation and Boltzmann transport (10 atoms, 3 bands, 533 irreducible k-points): 16 s on 4 vCPUs (AMD EPYC).", "Together these used 24 vCPU-minutes."]}}